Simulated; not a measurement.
{"formula": "La6GeSe3S2", "space_group": "C2/m", "property": "Bader charges", "method": {"name": "r²SCAN+rVV10, with Bader's analysis of the density", "program": "our DFT code", "known_error": "In our tests on over 100 crystals, our DFT code's and VASP's mean charges of an element differed by 0.01 e in the median, and by about 0.3 e at most, in perchlorates, where our DFT code's match a calculation with all the electrons."}, "notes": ["A Bader charge is not an oxidation state: in a salt it's usually smaller, and in an alloy it also counts how the atoms share the space.", "Our own script averages the atoms' charges, and gives any maximum of the density on a bond between two like atoms of a non-metal or metalloid to those atoms.", "Electrons between the atoms, as in an electride, count as an atom's unless the density has a maximum there."], "structure": {"cell": {"a": 18.686, "b": 4.274, "c": 8.559, "beta": 103.81}, "sites": [["La", "4i", 0.1644, 0, 0.0914], ["La", "4i", 0.1701, 0, 0.5749], ["La", "4i", 0.4968, 0, 0.7541], ["Ge", "2a", 0, 0, 0], ["Se", "2c", 0, 0, 0.5], ["Se", "4i", 0.3336, 0, 0.1684], ["S", "4i", 0.3324, 0, 0.6654]], "relaxed_in": "r²SCAN+rVV10", "starting_structure": "a calculated one from the Alexandria database"}, "values": {"mean_charges_e": {"La": 1.57, "Ge": -1.9, "Se": -1.46, "S": -1.58}, "mean_basin_volumes_Å3": {"La": 23.3, "Ge": 34.4, "Se": 33.2, "S": 29.1}}, "ground_state": {"method": "r²SCAN+rVV10", "program": "our DFT code", "energy_above_hull_meV_per_atom": 20, "magnetic_order": "none"}, "run_times": {"this_property": ["Our DFT code, r²SCAN+rVV10 single point with Bader charges (12 atoms, 288 k-points): 27 s on 16 vCPUs (AMD EPYC)."]}}